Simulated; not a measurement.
{"material": "rutile TiO₂ with 1 Dy for Ti and 1 F for O in 8 formula units, in the lowest arrangement found, stress-free", "wanted": "its energy against competing phases", "series": ["rutile TiO₂ with 1 M for Ti and 1 F for O in 8 formula units, in the lowest arrangement found, stress-free: M changes", "rutile TiO₂ with 1 Dy for Ti in 8 formula units, made neutral, in the lowest arrangement found, stress-free: what makes it neutral changes", "rutile TiO₂ with n times 1 Dy for Ti and 1 F for O, in the lowest arrangement found, stress-free: the share changes"], "method": "Plane-wave PAW DFT in VASP 6.6.1 (a patched build, r10 and r13), at 0 K and without spin, in a neutral periodic cell, Ti₇DyO₁₅F. It has a cutoff of 600 eV, mostly the GW potentials, a correction for Pulay stress, and 16 k-points, moved a quarter of a step off Γ. The 4f shell of Dy is held in the core. The learned potential PET-MAD relaxed all 5 distinct arrangements of the added and missing atoms. It then searched for distortions from 184 shaken starts, and PBEsol relaxed its lowest 6 minima and went on from the lowest. The arrangements had two searches, of which the second and longer favoured symmetric ones, and replaced the first only if PBEsol put it 3 meV per formula unit lower. Each functional relaxed the atoms and the lattice itself, and went on downhill wherever a vibration at Γ was unstable, alone or with a strain, whose stiffness was taken from the learned potential. So only distortions with this cell's period were tried. Each other phase has its own search and relaxations, in a cell and on a k-mesh of its own. The α-PbO₂-type cell had no test of its vibrations in DFT. For the α-PbO₂-type cell, each functional relaxed PBEsol's lowest form and at least one other, which PBEsol put within 20 meV per formula unit of its lowest, or within 5 meV for each 1% less volume, and which was over 2% denser or the first search's lowest. Each kept its own lowest that was still that phase. PBEsol had put another form of the anatase cell, with 13.6% less volume, within 63 meV per formula unit of its own, so r²SCAN+rVV10 and the LDA then relaxed it too. That gave no minimum of this phase over 0.5 meV per formula unit below the one that each functional already had, which may be such a form itself. HSE06's energies are for the r²SCAN+rVV10 structures, as PBEsol's on a fine k-mesh plus the hybrid's change from it on a coarse one.", "definitions": "A formula unit is that of the undoped host, TiO₂, with its share of any added or missing atoms. Energies have no zero-point or thermal part, and no surfaces. A cell's framework is the bonds of the cations on Ti's sites, up to 1.3 times each one's mean length. The cell counts as its phase while it keeps most of the ideal framework's bonds, gains few others, and keeps roughly its shape, so it may be tilted, distorted, or rebuilt around a dopant. Coordinations are Hoppe's effective ones.", "known_errors": ["Against measurements, where the first method is judged by marks that were set beforehand.", "The enthalpy from undoped rutile to anatase, brookite and α-PbO₂-type TiO₂, in r²SCAN+rVV10, PBEsol, the LDA and HSE06: 3 changes are off by 169%, 287%, 240% and 305% of their mean size (mark 50%); the sign is right in 0, 0, 0 and 0 of 3 (mark 100%). That misses.", "Every method here puts undoped anatase, brookite and α-PbO₂-type TiO₂ below rutile, though all three are measured to lie above it.", "In four cases, finer k-meshes moved these energies by up to 1.5 meV per formula unit (6% of that difference), and HSE06's by up to 4 meV (1% of that one).", "A doped cell is one arrangement, and not an average over them. So the arrangement, and the cell's shape, can decide the sign of a change, and of a trend with the share.", "The learned potential slightly favours polar forms. Of the first 135 cells that were searched again from another seed, two ended lower, by 1 and 4 meV per formula unit. "], "doubts": ["Some of these results are doubtful; see the notes after them."], "the anatase phase's energy over the rutile one's, in meV per formula unit": {"r²SCAN+rVV10": -29.7, "PBEsol": -80.3, "LDA": -61.2, "HSE06": -113.1, "methods_agree_on_the_sign": "yes"}, "the α-PbO₂-type phase's energy over the rutile one's, in meV per formula unit": {"r²SCAN+rVV10": -49.5, "PBEsol": -33.1, "LDA": -53.8, "HSE06": -16.7, "methods_agree_on_the_sign": "yes"}, "changes": {"from": "rutile TiO₂, stress-free", "the anatase phase's energy over the rutile one's, in meV per formula unit": {"r²SCAN+rVV10": -25.4, "PBEsol": -17.5, "LDA": -26.6, "HSE06": -21.8, "methods_agree_on_the_sign": "yes"}, "the α-PbO₂-type phase's energy over the rutile one's, in meV per formula unit": {"r²SCAN+rVV10": -22.9, "PBEsol": -10.7, "LDA": -25.3, "HSE06": -10.5, "methods_agree_on_the_sign": "yes"}}, "each_phase_in_r²SCAN+rVV10": {"rutile": {"space_group": "Cm", "a_b_c_A": [4.682, 4.682, 3.029], "volume_per_formula_unit_A3": 33.16, "mean_bond_A_and_coordination": {"Ti": [1.934, 5.4], "Dy": [2.203, 6.0]}, "framework's_bonds": {"ideal": 48, "lost": 0, "new": 0}, "largest_shift_from_an_ideal_site_A": 0.28, "HSE06_gap_eV": 3.74}, "anatase": {"space_group": "Cm", "a_b_c_A": [3.775, 3.817, 10.036], "volume_per_formula_unit_A3": 36.14, "mean_bond_A_and_coordination": {"Ti": [1.937, 5.8], "Dy": [2.219, 5.7]}, "framework's_bonds": {"ideal": 48, "lost": 1, "new": 0}, "largest_shift_from_an_ideal_site_A": 0.68, "HSE06_gap_eV": 3.66}, "α-PbO₂-type": {"space_group": "P1", "a_b_c_A": [4.669, 5.535, 4.953], "volume_per_formula_unit_A3": 31.99, "mean_bond_A_and_coordination": {"Ti": [1.932, 5.3], "Dy": [2.208, 5.8]}, "framework's_bonds": {"ideal": 48, "lost": 0, "new": 2}, "largest_shift_from_an_ideal_site_A": 0.36, "HSE06_gap_eV": 4.24}}, "notes_on_the_results": {"doubts": ["From some starts the learned potential relaxed the anatase cell into another structure, which it put about 8 meV per formula unit lower, so that cell is probably only metastable.", "The α-PbO₂-type cell is partly rebuilt, since its framework has 2 bonds that the ideal phase lacks."]}, "run_times": ["a search with the learned potential PET-MAD, 3 runs (24 atoms): 88 to 140 s each on 16 vCPUs (AMD EPYC, Intel Xeon).", "a search with the learned potential PET-MAD, 3 runs (24 atoms): 135 to 292 s each on 32 vCPUs (AMD EPYC, Intel Xeon).", "PBEsol relaxation in VASP, 19 runs (24 atoms): 53 to 1,254 s each on 16 vCPUs (AMD EPYC, Intel Xeon).", "PBEsol forces on displaced atoms in VASP, 12 runs (24 atoms): 800 to 1,357 s each on 16 vCPUs (AMD EPYC, Intel Xeon).", "r²SCAN+rVV10 relaxation in VASP, 6 runs (24 atoms): 378 to 1,310 s each on 16 vCPUs (AMD EPYC, Intel Xeon).", "PBEsol permittivity and Born charges by perturbation theory in VASP, 3 runs (24 atoms): 544 to 1,235 s each on 16 vCPUs (AMD EPYC).", "r²SCAN+rVV10 forces on displaced atoms in VASP, 11 runs (24 atoms): 514 to 1,423 s each on 16 vCPUs (AMD EPYC, Intel Xeon).", "LDA relaxation in VASP, 5 runs (24 atoms): 155 to 646 s each on 16 vCPUs (AMD EPYC).", "LDA forces on displaced atoms in VASP, 6 runs (24 atoms): 279 to 1,022 s each on 16 vCPUs (AMD EPYC, Intel Xeon).", "r²SCAN+rVV10 relaxation under constant forces in VASP, 2 runs (24 atoms): 1,278 to 1,719 s each on 16 vCPUs (AMD EPYC).", "r²SCAN+rVV10 levels on a fine mesh in VASP (24 atoms): 576 s on 16 vCPUs (AMD EPYC).", "PBEsol relaxation under constant forces in VASP, 2 runs (24 atoms): 293 to 345 s each on 16 vCPUs (AMD EPYC).", "PBEsol levels on a fine mesh in VASP, 4 runs (24 atoms): 313 to 444 s each on 16 vCPUs (AMD EPYC).", "LDA permittivity and Born charges by perturbation theory in VASP (24 atoms): 924 s on 16 vCPUs (AMD EPYC).", "LDA relaxation under constant forces in VASP, 2 runs (24 atoms): 331 to 508 s each on 16 vCPUs (AMD EPYC, Intel Xeon).", "LDA levels on a fine mesh in VASP (24 atoms): 287 s on 16 vCPUs (AMD EPYC).", "HSE06 single point in VASP, 3 runs (24 atoms): 571 to 703 s each on 32 vCPUs (AMD EPYC).", "dielectric-dependent hybrid single point in VASP (24 atoms): 995 s on 32 vCPUs (AMD EPYC).", "a relaxation with the learned potential PET-MAD (24 atoms): 50 s on 8 vCPUs (Intel Xeon)."]}